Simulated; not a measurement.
{"material": "amorphous Ti₀.₇Nd₀.₃O₁.₈₅ on GaN", "family": "amorphous insulators on GaN and silicon carbide", "design": {"channel": "GaN", "host": "Ti", "guest": "Nd", "share": 0.3, "nitrogen": 0}, "what": "one periodic stack of amorphous Ti₀.₇Nd₀.₃O₁.₈₅ and GaN(0001), with two interfaces", "formula": "Ga120Nd12Ti28H18N120O83", "method": "Quenched from the melt with the learned potential PET-MAD, and partly relaxed in r²SCAN (our DFT code) with the channel's inner planes held. The barriers use this stack's line-up, HSE06 edges for the channel, and dielectric-dependent PBE0 edges for the vibrating glass. The channel is two mirrored halves, whose backs are capped with hydrogen and face each other across a gap.", "check_against_measurements": {"summary": "Barriers for holes were compared with 18 photoemission values from three groups, mostly of simple oxides on GaN. A change of insulator within one group's values was 0.63 eV off, against 1.03 eV for predicting no change, but among the metal oxides alone it was hardly better than predicting no change. Barriers for electrons failed the same check (1.6 eV off, no better than no change), and oxynitrides, the interface's own dipole and the other properties are unchecked.", "properties": {"barrier for holes": {"bar": "missed, with an error in a change of 0.63 eV, where 0.5 was allowed and predicting no change gives 1.03", "least_change_taken_as_resolved": "0.65 eV"}}, "failed": {"barrier for electrons": "an error in a change of 1.63 eV, against a bar of 0.50 and 1.60 for predicting no change"}}, "known_limit": "Against 12 measured cases on GaN and SiC, ten of this method's conduction edges were within about 0.8 eV, as often high as low. MgO's was about 3 eV too low, and that of an oxide of Al and Ti 1.5 eV too high. So a change in the barrier for electrons between insulators was no better than predicting none. Where our DFT code holds a lanthanide's 4f shell in the core, it uses pslibrary's PAW files with an added f projector. That projector was set by agreement with VASP, so a repeat in VASP isn't wholly independent.", "caveats": ["The learned potential treated Nd as La. DFT has Nd with its 4f shell in the core, so the edges leave out any 4f levels.", "By our own rule, a cell is partly crystallised if its cations' strongest Bragg peak is over half a perfect crystal's. Glassy ones have 0.15 to 0.4 of it, and some lie between.", "The hybrid's gaps of these glasses can miss those of real films by about 2 eV either way. Silica's is 9.9 eV against a measured 8.9 (Afanas'ev and Stesmans, 2000), and MgO's barriers on GaN are 2.3 eV for holes and 0.1 for electrons, against a measured 1.2 and 2.8 (Supardan and colleagues, 2019)."], "against_photoemission": "This very pair wasn't compared. In the check's TiO₂ on GaN, the insulator's conduction edge over the channel's valence edge is 0.53 eV above one group's measured value, and the barrier for holes is 0.34 eV above one group's measured value. This design may miss by another amount.", "quench_ps": 13.8, "partly_crystallised": false, "strongest_bragg_peak_of_the_cations": 0.202, "barriers_ev": {"electrons": 1.089, "holes": 0.718}, "r2scan_gap_at_one_k_point_ev": 2.348, "largest_force_left_ev_angstrom": 0.406, "structure_from_learned_potential": {"lattice_angstrom": [[9.567, 5.524, 0.0], [-9.567, 5.524, 0.0], [0.0, 0.0, 46.494]], "sites_fractional": [["Ga", 0.0037, 0.4975, 0.6052], ["Ga", 0.1646, 0.8324, 0.6031], ["Ga", 0.0008, 0.0059, 0.6025], ["Ga", 0.1653, 0.3317, 0.6008], ["Ga", 0.3318, 0.6688, 0.6044], ["Ga", 0.3337, 0.1667, 0.6025], ["Ga", 0.4968, 0.5025, 0.6015], ["Ga", 0.6731, 0.8346, 0.6044], ["Ga", 0.4972, 0.9996, 0.6032], ["Ga", 0.6632, 0.3322, 0.6044], ["Ga", 0.8257, 0.6572, 0.602], ["Ga", 0.8274, 0.1677, 0.6027], ["N", 0.1644, 0.6661, 0.5898], ["N", 0.3304, 0.9984, 0.5895], ["N", 0.1685, 0.1665, 0.5883], ["N", 0.3305, 0.5025, 0.5894], ["N", 0.5028, 0.8345, 0.5909], ["N", 0.4987, 0.3346, 0.5896], ["N", 0.6652, 0.6664, 0.5885], ["N", 0.8341, 0.0045, 0.5897], ["N", 0.6604, 0.1666, 0.589], ["N", 0.8351, 0.4939, 0.5904], ["N", 0.9949, 0.8317, 0.5912], ["N", 0.9971, 0.3315, 0.5896], ["Ga", 0.1663, 0.6661, 0.5478], ["Ga", 0.3332, 0.9997, 0.5474], ["Ga", 0.1671, 0.1664, 0.5468], ["Ga", 0.3332, 0.501, 0.5473], ["Ga", 0.5007, 0.8335, 0.5483], ["Ga", 0.5003, 0.3334, 0.5475], ["Ga", 0.6666, 0.6672, 0.5471], ["Ga", 0.8331, 0.0005, 0.5476], ["Ga", 0.6656, 0.1668, 0.5474], ["Ga", 0.8339, 0.4984, 0.548], ["Ga", 0.9994, 0.8331, 0.548], ["Ga", 0.9991, 0.3334, 0.5475], ["N", 0.0, 0.5, 0.5338], ["N", 0.1667, 0.8333, 0.5338], ["N", 0.0, 0.0, 0.5338], ["N", 0.1667, 0.3333, 0.5338], ["N", 0.3333, 0.6667, 0.5338], ["N", 0.3333, 0.1667, 0.5338], ["N", 0.5, 0.5, 0.5338], ["N", 0.6667, 0.8333, 0.5338], ["N", 0.5, 0.0, 0.5338], ["N", 0.6667, 0.3333, 0.5338], ["N", 0.8333, 0.6667, 0.5338], ["N", 0.8333, 0.1667, 0.5338], ["Ga", 0.0, 0.5, 0.4917], ["Ga", 0.1667, 0.8333, 0.4917], ["Ga", 0.0, 0.0, 0.4917], ["Ga", 0.1667, 0.3333, 0.4917], ["Ga", 0.3333, 0.6667, 0.4917], ["Ga", 0.3333, 0.1667, 0.4917], ["Ga", 0.5, 0.5, 0.4917], ["Ga", 0.6667, 0.8333, 0.4917], ["Ga", 0.5, 0.0, 0.4917], ["Ga", 0.6667, 0.3333, 0.4917], ["Ga", 0.8333, 0.6667, 0.4917], ["Ga", 0.8333, 0.1667, 0.4917], ["N", 0.1667, 0.6667, 0.478], ["N", 0.3333, 1.0, 0.478], ["N", 0.1667, 0.1667, 0.478], ["N", 0.3333, 0.5, 0.478], ["N", 0.5, 0.8333, 0.478], ["N", 0.5, 0.3333, 0.478], ["N", 0.6667, 0.6667, 0.478], ["N", 0.8333, 1.0, 0.478], ["N", 0.6667, 0.1667, 0.478], ["N", 0.8333, 0.5, 0.478], ["N", 0.0, 0.8333, 0.478], ["N", 1.0, 0.3333, 0.478], ["Ga", 0.1667, 0.6667, 0.4359], ["Ga", 0.3333, 1.0, 0.4359], ["Ga", 0.1667, 0.1667, 0.4359], ["Ga", 0.3333, 0.5, 0.4359], ["Ga", 0.5, 0.8333, 0.4359], ["Ga", 0.5, 0.3333, 0.4359], ["Ga", 0.6667, 0.6667, 0.4359], ["Ga", 0.8333, 1.0, 0.4359], ["Ga", 0.6667, 0.1667, 0.4359], ["Ga", 0.8333, 0.5, 0.4359], ["Ga", 0.0, 0.8333, 0.4359], ["Ga", 1.0, 0.3333, 0.4359], ["N", 0.0, 0.5, 0.4221], ["N", 0.1667, 0.8333, 0.4221], ["N", 0.0, 0.0, 0.4221], ["N", 0.1667, 0.3333, 0.4221], ["N", 0.3333, 0.6667, 0.4221], ["N", 0.3333, 0.1667, 0.4221], ["N", 0.5, 0.5, 0.4221], ["N", 0.6667, 0.8333, 0.4221], ["N", 0.5, 0.0, 0.4221], ["N", 0.6667, 0.3333, 0.4221], ["N", 0.8333, 0.6667, 0.4221], ["N", 0.8333, 0.1667, 0.4221], ["Ga", 0.0, 0.5, 0.38], ["Ga", 0.1667, 0.8333, 0.38], ["Ga", 0.0, 0.0, 0.38], ["Ga", 0.1667, 0.3333, 0.38], ["Ga", 0.3333, 0.6667, 0.38], ["Ga", 0.3333, 0.1667, 0.38], ["Ga", 0.5, 0.5, 0.38], ["Ga", 0.6667, 0.8333, 0.38], ["Ga", 0.5, 0.0, 0.38], ["Ga", 0.6667, 0.3333, 0.38], ["Ga", 0.8333, 0.6667, 0.38], ["Ga", 0.8333, 0.1667, 0.38], ["N", 0.1667, 0.6667, 0.3663], ["N", 0.3333, 1.0, 0.3663], ["N", 0.1667, 0.1667, 0.3663], ["N", 0.3333, 0.5, 0.3663], ["N", 0.5, 0.8333, 0.3663], ["N", 0.5, 0.3333, 0.3663], ["N", 0.6667, 0.6667, 0.3663], ["N", 0.8333, 1.0, 0.3663], ["N", 0.6667, 0.1667, 0.3663], ["N", 0.8333, 0.5, 0.3663], ["N", 0.0, 0.8333, 0.3663], ["N", 1.0, 0.3333, 0.3663], ["H", 0.3333, 1.0, 0.3443], ["H", 0.1667, 0.1667, 0.3443], ["H", 0.3333, 0.5, 0.3443], ["H", 0.5, 0.8333, 0.3443], ["H", 0.6667, 0.6667, 0.3443], ["H", 0.6667, 0.1667, 0.3443], ["H", 0.8333, 0.5, 0.3443], ["H", 0.0, 0.8333, 0.3443], ["H", 1.0, 0.3333, 0.3443], ["Ga", 0.9992, 0.4986, 0.0013], ["Ga", 0.1683, 0.8306, 0.0002], ["Ga", 0.002, 0.9987, 0.0002], ["Ga", 0.171, 0.3342, 0.0021], ["Ga", 0.3344, 0.6663, 0.0013], ["Ga", 0.3361, 0.1641, 0.0013], ["Ga", 0.5, 0.5022, 0.0008], ["Ga", 0.6713, 0.8318, 0.0006], ["Ga", 0.5023, 0.9981, 0.0018], ["Ga", 0.6633, 0.3296, 0.9993], ["Ga", 0.8331, 0.667, 0.9981], ["Ga", 0.8327, 0.1633, 0.9995], ["N", 0.1675, 0.665, 0.0146], ["N", 0.3342, 0.9959, 0.0147], ["N", 0.1687, 0.1652, 0.0139], ["N", 0.3347, 0.5014, 0.0151], ["N", 0.503, 0.831, 0.0137], ["N", 0.4996, 0.3344, 0.0137], ["N", 0.6685, 0.6653, 0.014], ["N", 0.8367, 0.9992, 0.0143], ["N", 0.6688, 0.1678, 0.0142], ["N", 0.83, 0.4984, 0.0124], ["N", 0.0005, 0.8302, 0.0132], ["N", 0.0005, 0.3314, 0.0133], ["Ga", 0.167, 0.6668, 0.0563], ["Ga", 0.3332, 0.999, 0.0563], ["Ga", 0.1667, 0.166, 0.056], ["Ga", 0.3339, 0.5005, 0.0566], ["Ga", 0.5007, 0.8329, 0.056], ["Ga", 0.5002, 0.3336, 0.0558], ["Ga", 0.6674, 0.6667, 0.0559], ["Ga", 0.834, 0.0001, 0.0559], ["Ga", 0.6675, 0.1674, 0.0559], ["Ga", 0.8324, 0.5001, 0.0552], ["Ga", 0.9998, 0.8325, 0.0555], ["Ga", 0.9996, 0.3328, 0.0558], ["N", 0.0, 0.5, 0.0696], ["N", 0.1667, 0.8333, 0.0696], ["N", 0.0, 0.0, 0.0696], ["N", 0.1667, 0.3333, 0.0696], ["N", 0.3333, 0.6667, 0.0696], ["N", 0.3333, 0.1667, 0.0696], ["N", 0.5, 0.5, 0.0696], ["N", 0.6667, 0.8333, 0.0696], ["N", 0.5, 0.0, 0.0696], ["N", 0.6667, 0.3333, 0.0696], ["N", 0.8333, 0.6667, 0.0696], ["N", 0.8333, 0.1667, 0.0696], ["Ga", 0.0, 0.5, 0.1117], ["Ga", 0.1667, 0.8333, 0.1117], ["Ga", 0.0, 0.0, 0.1117], ["Ga", 0.1667, 0.3333, 0.1117], ["Ga", 0.3333, 0.6667, 0.1117], ["Ga", 0.3333, 0.1667, 0.1117], ["Ga", 0.5, 0.5, 0.1117], ["Ga", 0.6667, 0.8333, 0.1117], ["Ga", 0.5, 0.0, 0.1117], ["Ga", 0.6667, 0.3333, 0.1117], ["Ga", 0.8333, 0.6667, 0.1117], ["Ga", 0.8333, 0.1667, 0.1117], ["N", 0.1667, 0.6667, 0.1255], ["N", 0.3333, 1.0, 0.1255], ["N", 0.1667, 0.1667, 0.1255], ["N", 0.3333, 0.5, 0.1255], ["N", 0.5, 0.8333, 0.1255], ["N", 0.5, 0.3333, 0.1255], ["N", 0.6667, 0.6667, 0.1255], ["N", 0.8333, 1.0, 0.1255], ["N", 0.6667, 0.1667, 0.1255], ["N", 0.8333, 0.5, 0.1255], ["N", 0.0, 0.8333, 0.1255], ["N", 1.0, 0.3333, 0.1255], ["Ga", 0.1667, 0.6667, 0.1676], ["Ga", 0.3333, 1.0, 0.1676], ["Ga", 0.1667, 0.1667, 0.1676], ["Ga", 0.3333, 0.5, 0.1676], ["Ga", 0.5, 0.8333, 0.1676], ["Ga", 0.5, 0.3333, 0.1676], ["Ga", 0.6667, 0.6667, 0.1676], ["Ga", 0.8333, 1.0, 0.1676], ["Ga", 0.6667, 0.1667, 0.1676], ["Ga", 0.8333, 0.5, 0.1676], ["Ga", 0.0, 0.8333, 0.1676], ["Ga", 1.0, 0.3333, 0.1676], ["N", 0.0, 0.5, 0.1813], ["N", 0.1667, 0.8333, 0.1813], ["N", 0.0, 0.0, 0.1813], ["N", 0.1667, 0.3333, 0.1813], ["N", 0.3333, 0.6667, 0.1813], ["N", 0.3333, 0.1667, 0.1813], ["N", 0.5, 0.5, 0.1813], ["N", 0.6667, 0.8333, 0.1813], ["N", 0.5, 0.0, 0.1813], ["N", 0.6667, 0.3333, 0.1813], ["N", 0.8333, 0.6667, 0.1813], ["N", 0.8333, 0.1667, 0.1813], ["Ga", 0.0, 0.5, 0.2234], ["Ga", 0.1667, 0.8333, 0.2234], ["Ga", 0.0, 0.0, 0.2234], ["Ga", 0.1667, 0.3333, 0.2234], ["Ga", 0.3333, 0.6667, 0.2234], ["Ga", 0.3333, 0.1667, 0.2234], ["Ga", 0.5, 0.5, 0.2234], ["Ga", 0.6667, 0.8333, 0.2234], ["Ga", 0.5, 0.0, 0.2234], ["Ga", 0.6667, 0.3333, 0.2234], ["Ga", 0.8333, 0.6667, 0.2234], ["Ga", 0.8333, 0.1667, 0.2234], ["N", 0.1667, 0.6667, 0.2372], ["N", 0.3333, 1.0, 0.2372], ["N", 0.1667, 0.1667, 0.2372], ["N", 0.3333, 0.5, 0.2372], ["N", 0.5, 0.8333, 0.2372], ["N", 0.5, 0.3333, 0.2372], ["N", 0.6667, 0.6667, 0.2372], ["N", 0.8333, 1.0, 0.2372], ["N", 0.6667, 0.1667, 0.2372], ["N", 0.8333, 0.5, 0.2372], ["N", 0.0, 0.8333, 0.2372], ["N", 1.0, 0.3333, 0.2372], ["H", 0.3333, 1.0, 0.2591], ["H", 0.1667, 0.1667, 0.2591], ["H", 0.3333, 0.5, 0.2591], ["H", 0.5, 0.8333, 0.2591], ["H", 0.6667, 0.6667, 0.2591], ["H", 0.6667, 0.1667, 0.2591], ["H", 0.8333, 0.5, 0.2591], ["H", 0.0, 0.8333, 0.2591], ["H", 1.0, 0.3333, 0.2591], ["Ti", 0.1674, 0.6824, 0.6677], ["O", 0.6991, 0.6515, 0.6872], ["O", 0.0202, 0.8679, 0.9153], ["O", 0.1732, 0.1932, 0.7577], ["Ti", 0.6433, 0.417, 0.7704], ["O", 0.3187, 0.8379, 0.6872], ["O", 0.3199, 0.1535, 0.643], ["O", 0.2052, 0.3482, 0.9624], ["O", 0.4995, 0.6515, 0.7194], ["O", 0.7603, 0.0886, 0.7445], ["O", 0.6543, 0.1231, 0.9178], ["Nd", 0.5309, 0.9359, 0.7637], ["O", 0.3414, 0.1901, 0.8605], ["O", 0.9457, 0.9205, 0.7876], ["Ti", 0.5756, 0.1667, 0.8213], ["O", 0.5417, 0.8526, 0.9124], ["Nd", 0.9398, 0.1531, 0.8489], ["O", 0.6267, 0.8039, 0.7826], ["Ti", 0.6252, 0.4899, 0.6613], ["O", 0.203, 0.1474, 0.9157], ["O", 0.3295, 0.6827, 0.6438], ["O", 0.0247, 0.6723, 0.6891], ["O", 0.5382, 0.2537, 0.903], ["Nd", 0.945, 0.4807, 0.7226], ["O", 0.5114, 0.3982, 0.6961], ["Nd", 0.0253, 0.21, 0.9277], ["O", 0.095, 0.6198, 0.755], ["O", 0.7917, 0.7607, 0.743], ["O", 0.7733, 0.5968, 0.7869], ["O", 0.0218, 0.9963, 0.9601], ["Ti", 0.6455, 0.6121, 0.726], ["O", 0.0223, 0.0283, 0.6426], ["Nd", 0.8719, 0.5217, 0.8243], ["O", 0.1864, 0.5369, 0.6936], ["Ti", 0.679, 0.9811, 0.9379], ["Ti", 0.3282, 0.9919, 0.67], ["O", 0.4898, 0.5249, 0.9613], ["O", 0.1741, 0.0122, 0.6874], ["O", 0.2035, 0.9146, 0.767], ["Ti", 0.179, 0.1576, 0.6631], ["O", 0.1681, 0.8291, 0.6435], ["O", 0.7968, 0.6137, 0.6409], ["O", 0.7363, 0.2802, 0.8491], ["Ti", 0.7161, 0.2633, 0.8883], ["O", 0.4329, 0.7517, 0.8547], ["O", 0.3413, 0.003, 0.9175], ["Ti", 0.1557, 0.6521, 0.9434], ["O", 0.1293, 0.2814, 0.8777], ["O", 0.724, 0.9306, 0.8623], ["O", 0.1592, 0.3076, 0.6401], ["Ti", 0.8286, 0.1002, 0.7074], ["O", 0.9504, 0.258, 0.8053], ["Nd", 0.6387, 0.491, 0.925], ["O", 0.8136, 0.68, 0.9582], ["O", 0.2656, 0.4502, 0.7838], ["Ti", 0.5129, 0.1391, 0.9397], ["O", 0.1945, 0.2865, 0.691], ["Ti", 0.5755, 0.291, 0.7138], ["Ti", 0.6534, 0.1686, 0.6638], ["Nd", 0.1665, 0.9946, 0.8186], ["O", 0.039, 0.5008, 0.8562], ["O", 0.626, 0.3099, 0.9595], ["O", 0.8319, 0.9889, 0.9179], ["O", 0.666, 0.1069, 0.7968], ["Ti", 0.8438, 0.8347, 0.9347], ["O", 0.353, 0.7631, 0.7881], ["Ti", 0.0119, 0.4704, 0.892], ["O", 0.0502, 0.4979, 0.645], ["O", 0.5386, 0.2355, 0.7504], ["O", 0.6638, 0.0184, 0.6879], ["O", 0.6353, 0.3275, 0.6451], ["Ti", 0.0521, 0.7879, 0.8843], ["O", 0.9697, 0.9444, 0.856], ["Ti", 0.3112, 0.3354, 0.8752], ["O", 0.5017, 0.5106, 0.6417], ["Ti", 0.7979, 0.8015, 0.8617], ["O", 0.3941, 0.4621, 0.8496], ["O", 0.5297, 0.0065, 0.9623], ["O", 0.7046, 0.8329, 0.6429], ["O", 0.088, 0.6683, 0.9063], ["O", 0.7244, 0.4818, 0.7304], ["Nd", 0.4423, 0.6292, 0.815], ["O", 0.907, 0.9954, 0.7041], ["Nd", 0.9187, 0.8158, 0.6686], ["O", 0.0105, 0.5223, 0.9619], ["O", 0.3963, 0.4434, 0.9099], ["Nd", 0.0607, 0.972, 0.7404], ["O", 0.7439, 0.7258, 0.9036], ["O", 0.896, 0.6821, 0.8641], ["O", 0.698, 0.8464, 0.9609], ["Ti", 0.3305, 0.498, 0.9413], ["O", 0.8188, 0.4447, 0.8998], ["Ti", 0.1877, 0.0169, 0.9381], ["O", 0.7891, 0.1874, 0.6409], ["O", 0.7157, 0.7217, 0.8283], ["Nd", 0.5257, 0.7694, 0.6734], ["Ti", 0.1223, 0.2773, 0.7863], ["O", 0.3168, 0.6507, 0.9606], ["O", 0.2142, 0.912, 0.866], ["Ti", 0.1815, 0.75, 0.7811], ["Ti", 0.775, 0.771, 0.7856], ["O", 0.5234, 0.0542, 0.8645], ["O", 0.4663, 0.1229, 0.6918], ["O", 0.1607, 0.4895, 0.919], ["O", 0.6075, 0.338, 0.8076], ["O", 0.8173, 0.3834, 0.7717], ["Ti", 0.8463, 0.2384, 0.7731], ["O", 0.1347, 0.1895, 0.8185], ["O", 0.7268, 0.2899, 0.6968], ["O", 0.95, 0.2769, 0.6916], ["O", 0.831, 0.1436, 0.9606], ["O", 0.0104, 0.3103, 0.7526], ["Ti", 0.5493, 0.8932, 0.8743], ["Ti", 0.1015, 0.3839, 0.6698], ["O", 0.5271, 0.4861, 0.7576], ["O", 0.0771, 0.7292, 0.8127], ["O", 0.4016, 0.0517, 0.8128], ["O", 0.8954, 0.2689, 0.8928], ["Ti", 0.3773, 0.0724, 0.88], ["Nd", 0.3023, 0.431, 0.7321], ["O", 0.4887, 0.021, 0.6434], ["O", 0.1751, 0.8162, 0.9603], ["O", 0.3455, 0.1302, 0.9625]]}, "structure_after_r2scan": {"lattice_angstrom": [[9.567, 5.524, 0.0], [-9.567, 5.524, 0.0], [0.0, 0.0, 46.494]], "sites_fractional": [["Ga", 0.0037, 0.4962, 0.6054], ["Ga", 0.1642, 0.831, 0.6034], ["Ga", 0.9996, 0.0031, 0.6029], ["Ga", 0.1637, 0.3295, 0.6016], ["Ga", 0.332, 0.6676, 0.605], ["Ga", 0.3324, 0.1651, 0.6031], ["Ga", 0.4971, 0.5012, 0.6021], ["Ga", 0.6707, 0.8325, 0.6053], ["Ga", 0.4965, 0.9989, 0.6036], ["Ga", 0.6633, 0.3314, 0.6041], ["Ga", 0.8261, 0.6572, 0.6021], ["Ga", 0.8267, 0.1661, 0.6031], ["N", 0.1648, 0.6652, 0.59], ["N", 0.33, 0.9976, 0.5897], ["N", 0.1676, 0.1648, 0.5886], ["N", 0.3297, 0.5003, 0.5899], ["N", 0.5016, 0.8338, 0.591], ["N", 0.4975, 0.3328, 0.5898], ["N", 0.6646, 0.6654, 0.5886], ["N", 0.8331, 0.0024, 0.5901], ["N", 0.66, 0.1653, 0.589], ["N", 0.8352, 0.4933, 0.5903], ["N", 0.9954, 0.8308, 0.5908], ["N", 0.9966, 0.33, 0.5896], ["Ga", 0.1664, 0.6661, 0.5481], ["Ga", 0.3332, 0.9997, 0.5477], ["Ga", 0.167, 0.1663, 0.5472], ["Ga", 0.333, 0.5008, 0.5478], ["Ga", 0.5006, 0.8334, 0.5486], ["Ga", 0.4999, 0.3332, 0.5478], ["Ga", 0.6665, 0.6672, 0.5474], ["Ga", 0.8329, 0.0002, 0.548], ["Ga", 0.6655, 0.1666, 0.5476], ["Ga", 0.834, 0.4984, 0.5481], ["Ga", 0.9995, 0.833, 0.5481], ["Ga", 0.9991, 0.3332, 0.5477], ["N", 0.0, 0.5, 0.5338], ["N", 0.1667, 0.8333, 0.5338], ["N", 0.0, 0.0, 0.5338], ["N", 0.1667, 0.3333, 0.5338], ["N", 0.3333, 0.6667, 0.5338], ["N", 0.3333, 0.1667, 0.5338], ["N", 0.5, 0.5, 0.5338], ["N", 0.6667, 0.8333, 0.5338], ["N", 0.5, 0.0, 0.5338], ["N", 0.6667, 0.3333, 0.5338], ["N", 0.8333, 0.6667, 0.5338], ["N", 0.8333, 0.1667, 0.5338], ["Ga", 0.0, 0.5, 0.4917], ["Ga", 0.1667, 0.8333, 0.4917], ["Ga", 0.0, 0.0, 0.4917], ["Ga", 0.1667, 0.3333, 0.4917], ["Ga", 0.3333, 0.6667, 0.4917], ["Ga", 0.3333, 0.1667, 0.4917], ["Ga", 0.5, 0.5, 0.4917], ["Ga", 0.6667, 0.8333, 0.4917], ["Ga", 0.5, 0.0, 0.4917], ["Ga", 0.6667, 0.3333, 0.4917], ["Ga", 0.8333, 0.6667, 0.4917], ["Ga", 0.8333, 0.1667, 0.4917], ["N", 0.1667, 0.6667, 0.478], ["N", 0.3333, 1.0, 0.478], ["N", 0.1667, 0.1667, 0.478], ["N", 0.3333, 0.5, 0.478], ["N", 0.5, 0.8333, 0.478], ["N", 0.5, 0.3333, 0.478], ["N", 0.6667, 0.6667, 0.478], ["N", 0.8333, 1.0, 0.478], ["N", 0.6667, 0.1667, 0.478], ["N", 0.8333, 0.5, 0.478], ["N", 0.0, 0.8333, 0.478], ["N", 1.0, 0.3333, 0.478], ["Ga", 0.1667, 0.6667, 0.4359], ["Ga", 0.3333, 1.0, 0.4359], ["Ga", 0.1667, 0.1667, 0.4359], ["Ga", 0.3333, 0.5, 0.4359], ["Ga", 0.5, 0.8333, 0.4359], ["Ga", 0.5, 0.3333, 0.4359], ["Ga", 0.6667, 0.6667, 0.4359], ["Ga", 0.8333, 1.0, 0.4359], ["Ga", 0.6667, 0.1667, 0.4359], ["Ga", 0.8333, 0.5, 0.4359], ["Ga", 0.0, 0.8333, 0.4359], ["Ga", 1.0, 0.3333, 0.4359], ["N", 0.0, 0.5, 0.4221], ["N", 0.1667, 0.8333, 0.4221], ["N", 0.0, 0.0, 0.4221], ["N", 0.1667, 0.3333, 0.4221], ["N", 0.3333, 0.6667, 0.4221], ["N", 0.3333, 0.1667, 0.4221], ["N", 0.5, 0.5, 0.4221], ["N", 0.6667, 0.8333, 0.4221], ["N", 0.5, 0.0, 0.4221], ["N", 0.6667, 0.3333, 0.4221], ["N", 0.8333, 0.6667, 0.4221], ["N", 0.8333, 0.1667, 0.4221], ["Ga", 0.0, 0.5, 0.38], ["Ga", 0.1667, 0.8333, 0.38], ["Ga", 0.0, 0.0, 0.38], ["Ga", 0.1667, 0.3333, 0.38], ["Ga", 0.3333, 0.6667, 0.38], ["Ga", 0.3333, 0.1667, 0.38], ["Ga", 0.5, 0.5, 0.38], ["Ga", 0.6667, 0.8333, 0.38], ["Ga", 0.5, 0.0, 0.38], ["Ga", 0.6667, 0.3333, 0.38], ["Ga", 0.8333, 0.6667, 0.38], ["Ga", 0.8333, 0.1667, 0.38], ["N", 0.1667, 0.6667, 0.3663], ["N", 0.3333, 1.0, 0.3663], ["N", 0.1667, 0.1667, 0.3663], ["N", 0.3333, 0.5, 0.3663], ["N", 0.5, 0.8333, 0.3663], ["N", 0.5, 0.3333, 0.3663], ["N", 0.6667, 0.6667, 0.3663], ["N", 0.8333, 1.0, 0.3663], ["N", 0.6667, 0.1667, 0.3663], ["N", 0.8333, 0.5, 0.3663], ["N", 0.0, 0.8333, 0.3663], ["N", 1.0, 0.3333, 0.3663], ["H", 0.3333, 1.0, 0.3443], ["H", 0.1667, 0.1667, 0.3443], ["H", 0.3333, 0.5, 0.3443], ["H", 0.5, 0.8333, 0.3443], ["H", 0.6667, 0.6667, 0.3443], ["H", 0.6667, 0.1667, 0.3443], ["H", 0.8333, 0.5, 0.3443], ["H", 0.0, 0.8333, 0.3443], ["H", 1.0, 0.3333, 0.3443], ["Ga", 0.0013, 0.5008, 0.0009], ["Ga", 0.1706, 0.8326, 0.0002], ["Ga", 0.0041, 0.001, 0.9997], ["Ga", 0.1724, 0.3352, 0.0011], ["Ga", 0.3364, 0.6673, 0.0009], ["Ga", 0.3379, 0.1661, 0.0013], ["Ga", 0.5014, 0.5031, 0.0004], ["Ga", 0.6731, 0.8343, 0.9997], ["Ga", 0.5047, 0.0004, 0.0012], ["Ga", 0.6654, 0.3325, 0.9993], ["Ga", 0.8345, 0.6692, 0.9979], ["Ga", 0.8357, 0.1661, 0.9986], ["N", 0.1698, 0.6667, 0.0145], ["N", 0.3367, 0.998, 0.0146], ["N", 0.1705, 0.1672, 0.0138], ["N", 0.3358, 0.5021, 0.0147], ["N", 0.5047, 0.8327, 0.0134], ["N", 0.5012, 0.3362, 0.0139], ["N", 0.6695, 0.6675, 0.0137], ["N", 0.8383, 0.0012, 0.0139], ["N", 0.6714, 0.17, 0.0139], ["N", 0.8327, 0.5012, 0.0124], ["N", 0.0025, 0.8324, 0.013], ["N", 0.003, 0.3337, 0.0131], ["Ga", 0.1673, 0.667, 0.0561], ["Ga", 0.3336, 0.9993, 0.0561], ["Ga", 0.1669, 0.1664, 0.0559], ["Ga", 0.3338, 0.5004, 0.0563], ["Ga", 0.5009, 0.8332, 0.0557], ["Ga", 0.5004, 0.334, 0.0558], ["Ga", 0.6674, 0.6671, 0.0556], ["Ga", 0.8341, 0.0004, 0.0555], ["Ga", 0.6679, 0.1677, 0.0556], ["Ga", 0.8327, 0.5005, 0.0551], ["Ga", 0.9999, 0.8328, 0.0553], ["Ga", 0.9999, 0.3329, 0.0554], ["N", 0.0, 0.5, 0.0696], ["N", 0.1667, 0.8333, 0.0696], ["N", 0.0, 0.0, 0.0696], ["N", 0.1667, 0.3333, 0.0696], ["N", 0.3333, 0.6667, 0.0696], ["N", 0.3333, 0.1667, 0.0696], ["N", 0.5, 0.5, 0.0696], ["N", 0.6667, 0.8333, 0.0696], ["N", 0.5, 0.0, 0.0696], ["N", 0.6667, 0.3333, 0.0696], ["N", 0.8333, 0.6667, 0.0696], ["N", 0.8333, 0.1667, 0.0696], ["Ga", 0.0, 0.5, 0.1117], ["Ga", 0.1667, 0.8333, 0.1117], ["Ga", 0.0, 0.0, 0.1117], ["Ga", 0.1667, 0.3333, 0.1117], ["Ga", 0.3333, 0.6667, 0.1117], ["Ga", 0.3333, 0.1667, 0.1117], ["Ga", 0.5, 0.5, 0.1117], ["Ga", 0.6667, 0.8333, 0.1117], ["Ga", 0.5, 0.0, 0.1117], ["Ga", 0.6667, 0.3333, 0.1117], ["Ga", 0.8333, 0.6667, 0.1117], ["Ga", 0.8333, 0.1667, 0.1117], ["N", 0.1667, 0.6667, 0.1255], ["N", 0.3333, 1.0, 0.1255], ["N", 0.1667, 0.1667, 0.1255], ["N", 0.3333, 0.5, 0.1255], ["N", 0.5, 0.8333, 0.1255], ["N", 0.5, 0.3333, 0.1255], ["N", 0.6667, 0.6667, 0.1255], ["N", 0.8333, 1.0, 0.1255], ["N", 0.6667, 0.1667, 0.1255], ["N", 0.8333, 0.5, 0.1255], ["N", 0.0, 0.8333, 0.1255], ["N", 1.0, 0.3333, 0.1255], ["Ga", 0.1667, 0.6667, 0.1676], ["Ga", 0.3333, 1.0, 0.1676], ["Ga", 0.1667, 0.1667, 0.1676], ["Ga", 0.3333, 0.5, 0.1676], ["Ga", 0.5, 0.8333, 0.1676], ["Ga", 0.5, 0.3333, 0.1676], ["Ga", 0.6667, 0.6667, 0.1676], ["Ga", 0.8333, 1.0, 0.1676], ["Ga", 0.6667, 0.1667, 0.1676], ["Ga", 0.8333, 0.5, 0.1676], ["Ga", 0.0, 0.8333, 0.1676], ["Ga", 1.0, 0.3333, 0.1676], ["N", 0.0, 0.5, 0.1813], ["N", 0.1667, 0.8333, 0.1813], ["N", 0.0, 0.0, 0.1813], ["N", 0.1667, 0.3333, 0.1813], ["N", 0.3333, 0.6667, 0.1813], ["N", 0.3333, 0.1667, 0.1813], ["N", 0.5, 0.5, 0.1813], ["N", 0.6667, 0.8333, 0.1813], ["N", 0.5, 0.0, 0.1813], ["N", 0.6667, 0.3333, 0.1813], ["N", 0.8333, 0.6667, 0.1813], ["N", 0.8333, 0.1667, 0.1813], ["Ga", 0.0, 0.5, 0.2234], ["Ga", 0.1667, 0.8333, 0.2234], ["Ga", 0.0, 0.0, 0.2234], ["Ga", 0.1667, 0.3333, 0.2234], ["Ga", 0.3333, 0.6667, 0.2234], ["Ga", 0.3333, 0.1667, 0.2234], ["Ga", 0.5, 0.5, 0.2234], ["Ga", 0.6667, 0.8333, 0.2234], ["Ga", 0.5, 0.0, 0.2234], ["Ga", 0.6667, 0.3333, 0.2234], ["Ga", 0.8333, 0.6667, 0.2234], ["Ga", 0.8333, 0.1667, 0.2234], ["N", 0.1667, 0.6667, 0.2372], ["N", 0.3333, 1.0, 0.2372], ["N", 0.1667, 0.1667, 0.2372], ["N", 0.3333, 0.5, 0.2372], ["N", 0.5, 0.8333, 0.2372], ["N", 0.5, 0.3333, 0.2372], ["N", 0.6667, 0.6667, 0.2372], ["N", 0.8333, 1.0, 0.2372], ["N", 0.6667, 0.1667, 0.2372], ["N", 0.8333, 0.5, 0.2372], ["N", 0.0, 0.8333, 0.2372], ["N", 1.0, 0.3333, 0.2372], ["H", 0.3333, 1.0, 0.2591], ["H", 0.1667, 0.1667, 0.2591], ["H", 0.3333, 0.5, 0.2591], ["H", 0.5, 0.8333, 0.2591], ["H", 0.6667, 0.6667, 0.2591], ["H", 0.6667, 0.1667, 0.2591], ["H", 0.8333, 0.5, 0.2591], ["H", 0.0, 0.8333, 0.2591], ["H", 1.0, 0.3333, 0.2591], ["Ti", 0.1638, 0.6767, 0.6677], ["O", 0.7102, 0.6485, 0.6883], ["O", 0.0264, 0.8727, 0.915], ["O", 0.1682, 0.2008, 0.7555], ["Ti", 0.6461, 0.4264, 0.7704], ["O", 0.316, 0.8348, 0.6873], ["O", 0.3137, 0.1478, 0.6435], ["O", 0.2033, 0.3475, 0.9612], ["O", 0.4969, 0.6446, 0.7163], ["O", 0.7537, 0.1064, 0.7469], ["O", 0.6608, 0.1354, 0.9185], ["Nd", 0.5183, 0.9929, 0.771], ["O", 0.3626, 0.2157, 0.8596], ["O", 0.9516, 0.9337, 0.7873], ["Ti", 0.5848, 0.1942, 0.8246], ["O", 0.5524, 0.8667, 0.9101], ["Nd", 0.9547, 0.1592, 0.8481], ["O", 0.6295, 0.8184, 0.7859], ["Ti", 0.6292, 0.4893, 0.6616], ["O", 0.2033, 0.153, 0.9152], ["O", 0.3319, 0.6827, 0.6442], ["O", 0.0153, 0.6618, 0.687], ["O", 0.5443, 0.2677, 0.9047], ["Nd", 0.9427, 0.4813, 0.7228], ["O", 0.514, 0.3937, 0.6952], ["Nd", 0.0296, 0.2173, 0.9263], ["O", 0.0689, 0.6719, 0.7489], ["O", 0.7846, 0.7693, 0.7438], ["O", 0.7626, 0.605, 0.7861], ["O", 0.0263, 0.0018, 0.9599], ["Ti", 0.6459, 0.6155, 0.726], ["O", 0.0183, 0.0173, 0.6429], ["Nd", 0.8628, 0.5482, 0.8254], ["O", 0.1788, 0.5325, 0.6946], ["Ti", 0.6851, 0.9896, 0.9368], ["Ti", 0.3263, 0.9895, 0.6707], ["O", 0.4894, 0.5205, 0.9609], ["O", 0.1687, 0.006, 0.6884], ["O", 0.221, 0.9467, 0.7693], ["Ti", 0.1725, 0.1506, 0.6638], ["O", 0.167, 0.8271, 0.6437], ["O", 0.8012, 0.6194, 0.6407], ["O", 0.7336, 0.3226, 0.8518], ["Ti", 0.7262, 0.2823, 0.8901], ["O", 0.4418, 0.7802, 0.8509], ["O", 0.3472, 0.0144, 0.9176], ["Ti", 0.1624, 0.6581, 0.9436], ["O", 0.1375, 0.2925, 0.8772], ["O", 0.7357, 0.9475, 0.8609], ["O", 0.1477, 0.2966, 0.6405], ["Ti", 0.8233, 0.0997, 0.7101], ["O", 0.964, 0.2579, 0.8046], ["Nd", 0.64, 0.4989, 0.9262], ["O", 0.815, 0.6834, 0.9581], ["O", 0.2723, 0.4618, 0.7817], ["Ti", 0.5174, 0.1488, 0.9402], ["O", 0.1923, 0.2861, 0.6911], ["Ti", 0.5765, 0.2892, 0.7145], ["Ti", 0.6542, 0.1699, 0.664], ["Nd", 0.1776, 0.0041, 0.8186], ["O", 0.0356, 0.5163, 0.8553], ["O", 0.6296, 0.3202, 0.9599], ["O", 0.8395, 0.9958, 0.9173], ["O", 0.6866, 0.1435, 0.8023], ["Ti", 0.8478, 0.8393, 0.9345], ["O", 0.3426, 0.7719, 0.7831], ["Ti", 0.0195, 0.4783, 0.8909], ["O", 0.0524, 0.4956, 0.6447], ["O", 0.5488, 0.2289, 0.7516], ["O", 0.6636, 0.0216, 0.6889], ["O", 0.6385, 0.3282, 0.6444], ["Ti", 0.0687, 0.7972, 0.8847], ["O", 0.9807, 0.9604, 0.8542], ["Ti", 0.3219, 0.3583, 0.8723], ["O", 0.5038, 0.5064, 0.6419], ["Ti", 0.81, 0.8177, 0.8621], ["O", 0.3887, 0.4838, 0.8462], ["O", 0.5348, 0.0127, 0.9619], ["O", 0.6932, 0.8292, 0.6437], ["O", 0.1081, 0.6784, 0.9058], ["O", 0.7255, 0.4823, 0.7311], ["Nd", 0.4327, 0.6523, 0.8111], ["O", 0.9055, 0.9973, 0.7063], ["Nd", 0.9229, 0.8113, 0.6698], ["O", 0.017, 0.5263, 0.9616], ["O", 0.4077, 0.4583, 0.908], ["Nd", 0.0553, 0.9737, 0.7419], ["O", 0.7479, 0.7299, 0.904], ["O", 0.9097, 0.6981, 0.8655], ["O", 0.6995, 0.8523, 0.9601], ["Ti", 0.331, 0.4988, 0.94], ["O", 0.8333, 0.4574, 0.9038], ["Ti", 0.1911, 0.0254, 0.9377], ["O", 0.7886, 0.1856, 0.6411], ["O", 0.7357, 0.7303, 0.8295], ["Nd", 0.5214, 0.7788, 0.6747], ["Ti", 0.1342, 0.2854, 0.7863], ["O", 0.3211, 0.6516, 0.9602], ["O", 0.2249, 0.9332, 0.8655], ["Ti", 0.1728, 0.7672, 0.7782], ["Ti", 0.7753, 0.7858, 0.7859], ["O", 0.5339, 0.0757, 0.865], ["O", 0.4662, 0.1212, 0.6926], ["O", 0.1665, 0.4894, 0.9183], ["O", 0.6067, 0.3543, 0.808], ["O", 0.8291, 0.4041, 0.7743], ["Ti", 0.8577, 0.2578, 0.7741], ["O", 0.1551, 0.2017, 0.8179], ["O", 0.7276, 0.2974, 0.6962], ["O", 0.9431, 0.2724, 0.6926], ["O", 0.8407, 0.1525, 0.9597], ["O", 0.016, 0.3368, 0.7516], ["Ti", 0.5607, 0.9129, 0.8723], ["Ti", 0.0959, 0.3766, 0.671], ["O", 0.5194, 0.4767, 0.755], ["O", 0.0727, 0.7456, 0.8109], ["O", 0.4191, 0.0611, 0.8112], ["O", 0.8999, 0.2755, 0.89], ["Ti", 0.3866, 0.0929, 0.8807], ["Nd", 0.3006, 0.4347, 0.7308], ["O", 0.4884, 0.0216, 0.6438], ["O", 0.1807, 0.8197, 0.9604], ["O", 0.3481, 0.1371, 0.9626]]}, "definitions": "The barrier for holes is the channel's valence edge less the insulator's, and that for electrons is the insulator's conduction edge less the channel's. By our own rule, the glass's valence edge passes over one filled level for every 20 anions, which in oxides usually puts it 0.2 to 0.7 eV under the highest, and with nitrogen can put it further. Its conduction edge passes over up to as many empty levels that are spread over fewer than ten atoms.", "run_times": ["r²SCAN and HSE06 on the channel's crystal in our DFT code (4 atoms): 11 s on 16 vCPUs (Intel Xeon).", "melt, quench and vibrations of the glass with PET-MAD, 6 runs (97 atoms): 1,453 to 2,332 s each on 4 vCPUs (AMD EPYC).", "r²SCAN relaxation of the glass in our DFT code, 6 runs (97 atoms): 340 to 1,098 s each on 16 vCPUs (Intel Xeon).", "levels of the glass in our DFT code, once with HSE06 and twice with dielectric-dependent PBE0, 6 runs (97 atoms): 421 to 901 s each on 16 vCPUs (Intel Xeon).", "melt and quench of the insulator on the channel with PET-MAD, 10 runs (291 atoms): 588 to 1,974 s each on 16 vCPUs (AMD EPYC, Intel Xeon).", "r²SCAN relaxation of the stack in our DFT code, 10 runs (381 atoms): 608 to 1,703 s each on 16 vCPUs (Intel Xeon)."]}